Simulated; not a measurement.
{"formula": "V13Fe3", "space_group": "Amm2", "property": "electric field gradients and quadrupole couplings", "method": {"name": "r²SCAN", "program": "dft", "known_error": "In our tests on 74 crystals, none a known magnet or with a U, 83 quadrupole couplings lay typically 10% from the measured ones, but small ones can be far off, and in four salts with nearly degenerate d orbitals Fe's Mössbauer splittings were mostly 1.6 to 3 times too large."}, "notes": ["The gradients are for atoms at rest. Vzz is the tensor's principal value of largest size. A coupling is the size of eQVzz/h, for the isotope's tabulated quadrupole moment Q (Stone, IAEA, INDC(NDS)-0833, 2021). A site's number counts its element's sites in the structure's order.", "The gradients are those of the magnetic state, whose order, uneven filling of the orbitals or slight distortion can give a site a gradient or an asymmetry that the structure's symmetry forbids. Where it makes a site's atoms differ, the largest is given. An NQR line leaves out the hyperfine field of that order, which would split it.", "The remaining notes are on the crystal's structure and ground state.", "r²SCAN puts the magnetic metals Cr, Fe and Co too low in energy beside many of their compounds, so one that has been made can seem unstable, most of all where that element is among its competing phases.", "r²SCAN can give a metal moments that are too large, or that the real one lacks, and can choose the wrong order."], "caution": "Some of these results are doubtful; see the notes after them.", "values": {"sites": {"V1": {"Vzz_1e21_V_per_m2": -1.37, "asymmetry": 0.1, "Vzz_axis": "along b", "isotope": "51V", "quadrupole_coupling_size_MHz": 1.72, "highest_NQR_line_MHz": 0.368}, "V2": {"Vzz_1e21_V_per_m2": -1.21, "asymmetry": 0.44, "Vzz_axis": "along b", "isotope": "51V", "quadrupole_coupling_size_MHz": 1.52, "highest_NQR_line_MHz": 0.318}, "V3": {"Vzz_1e21_V_per_m2": 1.13, "asymmetry": 0.08, "Vzz_axis": "along b", "isotope": "51V", "quadrupole_coupling_size_MHz": 1.42, "highest_NQR_line_MHz": 0.303}, "V4": {"Vzz_1e21_V_per_m2": -1.86, "asymmetry": 0.56, "Vzz_axis": "at 55° to its shortest bond (to V)", "isotope": "51V", "quadrupole_coupling_size_MHz": 2.34, "highest_NQR_line_MHz": 0.485}, "V5": {"Vzz_1e21_V_per_m2": -0.56, "asymmetry": 0.98, "isotope": "51V", "quadrupole_coupling_size_MHz": 0.707, "highest_NQR_line_MHz": 0.136}, "V6": {"Vzz_1e21_V_per_m2": 0.61, "asymmetry": 0.45, "Vzz_axis": "at 47° to its shortest bond (to Fe)", "isotope": "51V", "quadrupole_coupling_size_MHz": 0.761, "highest_NQR_line_MHz": 0.16}, "V7": {"Vzz_1e21_V_per_m2": -0.24, "asymmetry": 0.4, "Vzz_axis": "at 72° to its shortest bond (to V)", "isotope": "51V", "quadrupole_coupling_size_MHz": 0.296, "highest_NQR_line_MHz": 0.062}, "Fe1": {"Vzz_1e21_V_per_m2": -2.01, "asymmetry": 0.2}, "Fe2": {"Vzz_1e21_V_per_m2": 1.94, "asymmetry": 0.04}}}, "structure": {"cell": {"a": 8.379, "b": 5.893, "c": 8.224}, "sites": [["V", "2a", 0, 0, 0.0014], ["V", "2a", 0, 0, 0.4932], ["V", "2b", 0.5, 0, 0], ["V", "4c", 0.2497, 0, 0.2458], ["V", "4d", 0, 0.2475, 0.7464], ["V", "4e", 0.5, 0.247, 0.7471], ["V", "8f", 0.254, 0.2488, 0.4975], ["Fe", "2b", 0.5, 0, 0.4969], ["Fe", "4c", 0.2521, 0, 0.7473]], "relaxed_in": "r²SCAN", "starting_structure": "a guess, made by putting other elements into another crystal's structure, and relaxing or resizing it with learned potentials"}, "ground_state": {"method": "r²SCAN", "program": "dft", "energy_above_hull_meV_per_atom": 19, "magnetic_order": "ferrimagnetic"}, "notes_on_the_results": {"notes": ["At V5, a coarser mesh of k-points changes the gradient by 6%.", "At V7, a coarser mesh of k-points changes the gradient by 9%.", "By Löwdin's projections, V1's d orbitals hold 4.06 electrons, and dxy + dx²−y² − (dxz + dyz)/2 − dz² is −0.02, with z along the axis of Vzz; V2's d orbitals hold 4.07 electrons, and dxy + dx²−y² − (dxz + dyz)/2 − dz² is 0.00, with z along the axis of Vzz; V4's d orbitals hold 4.08 electrons, and dxy + dx²−y² − (dxz + dyz)/2 − dz² is +0.02, with z along the axis of Vzz. These counts move charge from anions to cations, so they compare only between sites with like neighbours, and to about 0.03 electron. A positive imbalance makes Vzz more positive, but uneven p orbitals, which aren't counted, often outweigh it.", "At Fe1 and Fe2, a coarser mesh of k-points may change the gradient by up to a quarter, or by 0.04 × 10²¹ V/m² where it is small.", "Where the asymmetry is near 1, Vzz's sign and axis say little."]}, "run_times": {"this_property": ["r²SCAN single point with electric field gradients, 2 runs (16 atoms, spin-polarised): 2.8 min (420 k-points) and 7.3 min (960 k-points) on 16 vCPUs.", "r²SCAN single point (16 atoms, 420 k-points, spin-polarised): 3.8 min on 16 vCPUs (AMD EPYC).", "Together these used 3.7 vCPU-hours."]}}